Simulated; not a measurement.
{"formula": "Ce2OSBr2", "space_group": "Pmc2_1", "property": "magnetic ground state among collinear orders", "method": {"name": "r²SCAN+rVV10", "program": "dft", "known_error": "On compounds of Ce, Yb and the actinides in our tests, it told rightly whether a magnet has a net moment or is an antiferromagnet in 29 of 41, and gave moments to 30 of 43 that have no magnetic order. Its competing phases and elements may have used any of our builds. Put on one zero, their energies agreed within 0.13 meV per atom in nine of ten, but about one magnetic run in fifty ended in another state."}, "notes": ["The moments are spins alone, and a site's is that within a sphere whose radius is about 0.4 of its atom's shortest bond.", "A label such as Ce1 counts that element's sites, in the structure's order.", "r²SCAN leaves the 4f electron of trivalent Ce at the Fermi level, which can make an insulator a metal. A partly filled 4f shell has several states in r²SCAN, and a calculation can end in one that is up to 0.1 eV per atom above the lowest.", "Beside the open 4f shell of trivalent Ce, Eu or Yb, the gap in r²SCAN+rVV10 usually opens at the 4f levels, and was 4 to 8 times too narrow in our tests on five oxides.", "The moment on Ce is the spin alone, without the orbital moment, which opposes the spin and is usually larger."], "caution": "Some of these results are doubtful; see the notes after them.", "values": {"magnetic_order": "antiferromagnetic", "kind_of_order_is_decided_in_this_method": false, "net_moment_μB_per_formula_unit": 0.0, "site_moments_μB": {"Ce1": [0.95, -0.95], "Ce2": [0.94, -0.94]}, "list_of_orders": [{"order": "the ground state's order (spins opposed in half of the Ce1–Ce2 pairs at 3.93 Å, none of the Ce1–Ce1 pairs at 3.95 Å, all at 5.66 Å and all of the Ce2–Ce2 pairs at 6.16 Å)", "energy_meV_per_magnetic_atom": -47}, {"order": "spins opposed in half of the Ce1–Ce2 pairs at 3.93 Å, none of the Ce1–Ce1 pairs at 3.95 Å, all at 5.66 Å and none of the Ce2–Ce2 pairs at 6.16 Å", "energy_meV_per_magnetic_atom": -47}, {"order": "spins opposed in half of the Ce1–Ce2 pairs at 3.93 Å, all of the Ce1–Ce1 pairs at 3.95 Å, none at 5.66 Å and all of the Ce2–Ce2 pairs at 6.16 Å", "energy_meV_per_magnetic_atom": -47}, {"order": "parallel spins", "energy_meV_per_magnetic_atom": 0}]}, "structure": {"cell": {"a": 4.084, "b": 10.575, "c": 7.232}, "sites": [["Ce", "2a", 0, 0.0735, 0], ["Ce", "2b", 0.5, 0.2351, 0.4114], ["O", "2a", 0, 0.1326, 0.3409], ["S", "2b", 0.5, 0.057, 0.6998], ["Br", "2a", 0, 0.401, 0.5875], ["Br", "2b", 0.5, 0.2957, 0.0172]], "relaxed_in": "r²SCAN+rVV10", "starting_structure": "a calculated one from the Alexandria database"}, "ground_state": {"method": "r²SCAN+rVV10", "program": "dft", "energy_above_hull_meV_per_atom": 80}, "notes_on_the_results": {"notes": ["By their coarse meshes of k-points, the list's energies can be several meV off.", "One compound that might be among its lowest competing phases, Ce₁₀OS₁₄ (from the Materials Project, space group I4_1/acd, with 100 atoms in its primitive cell), went uncalculated, so the energy above the hull may be too low.", "The magnetic order is undecided, since the states that were compared may fill their orbitals differently. The values are for the one that ends lowest. Spins are opposed in half of the Ce1–Ce2 pairs at 3.90 Å and in none of the Ce1–Ce1 pairs at 3.94 Å. The pairs that S bridges at over 140° are Ce–S–Ce at 5.67 Å (152°) and 6.15 Å (158°), all opposed.", "This is the lowest state found from 26 collinear starts. The list's distances and energies, per Ce, are from rougher runs with fewer k-points, on the structure relaxed from parallel spins. With the two compared states relaxed and with the full k-points, this state lies 49 meV per Ce below parallel spins. The list leaves out further states, from −46 up. In the list, the state at 0 is a metal.", "In our runs on such 4f spins, the parallel order and the best opposed one mostly lie within a few meV, so a difference this large probably comes from another filling of the 4f orbitals. So the order is in doubt."]}}